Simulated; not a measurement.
{"formula": "TaCr2B4", "space_group": "Immm", "property": "relaxed structure and formation energy", "method": {"name": "r²SCAN", "program": "dft", "known_error": "On magnetic metals in our tests, it missed measured formation enthalpies by 0.08 eV per atom and volumes by 2% on average. Its competing phases and elements may have used any of our builds. Put on one zero, their energies agreed within 0.13 meV per atom in nine of ten, but about one magnetic run in fifty ended in another state."}, "notes": ["A learned potential took the relaxation's first steps, and DFT finished it. No distortion of lower symmetry was looked for, except any that an order of spins or orbitals brings, so the crystal may be unstable against one.", "The values with spin–orbit coupling rest on a further run, with no atom moved and the spins started along c. All the others leave it out.", "The hull is built from a list of measured and predicted phases of these elements, in the same method. Most of those were relaxed by a learned potential and then loosely by DFT, which in a few left the potential's cell as it was.", "In our tests the cohesive energies of 22 transition metals missed by 0.4 eV per atom on average, and a compound carries its elements' errors in proportion.", "The states at the Fermi level are averaged over about 0.1 eV.", "A label such as B1 counts that element's sites, in the structure's order.", "The formation energy is relative to bcc Ta, antiferromagnetic bcc Cr and α-rhombohedral B.", "Our list of phases has no other structure of this formula, so none was compared.", "r²SCAN puts the magnetic metals Cr, Fe and Co too low in energy beside many of their compounds, so one that has been made can seem unstable, most of all where that element is among its competing phases. In our tests, the formation energies of CoSb, Co₂P, Zr₂Co, HfCo₂, FeGe, FeSi and Cr₃Si lay about 0.1 to 0.2 eV per atom above measured ones, but those of Pt's alloys with Cr or Fe (CrPt₃, FePt, FePt₃ and Fe₃Pt) lay about as far below.", "r²SCAN can give a metal moments that are too large, or that the real one lacks, and can choose the wrong order."], "caution": "Some of these results are doubtful; see the notes after them.", "structure": {"cell": {"a": 3.016, "b": 3.159, "c": 13.144}, "sites": [["Ta", "2a", 0, 0, 0], ["Cr", "4j", 0.5, 0, 0.187], ["B", "4i", 0, 0, 0.4295], ["B", "4j", 0.5, 0, 0.3572]], "relaxed_in": "r²SCAN", "before_relaxation": {"source": "a calculated one from the Alexandria database", "space_group": "Immm", "cell": {"a": 3.011, "b": 3.115, "c": 13.181}, "sites": [["Ta", "2a", 0, 0, 0], ["Cr", "4j", 0.5, 0, 0.1872], ["B", "4i", 0, 0, 0.4284], ["B", "4j", 0.5, 0, 0.3557]]}}, "values": {"formation_energy_eV_per_atom": -0.549, "energy_above_hull_meV_per_atom": 12, "cohesive_energy_eV_per_atom": 6.22, "band_gap_eV": 0.0, "states_at_fermi_level_per_eV_per_atom": 0.42, "unenhanced_sommerfeld_coefficient_mJ_per_K2_per_mol_of_atoms": 0.99, "density_g_per_cm3": 8.7, "volume_Å3_per_atom": 8.94, "magnetic_order": "antiferromagnetic", "kind_of_order_is_decided_in_this_method": true, "net_moment_μB_per_formula_unit": 0.0, "formation_energy_with_spin_orbit_eV_per_atom": -0.547, "band_gap_with_spin_orbit_eV": 0.0, "states_at_fermi_level_with_spin_orbit_per_eV_per_atom": 0.43, "dimensions_of_bonding": 3, "is_polar": false, "nearest_neighbours_Å": {"B–B": 1.78, "Cr–B": 2.2, "Ta–B": 2.37}, "neighbours": {"Ta": "12 B (8 at 2.37 and 4 at 2.45 Å), 4 Cr at 2.88 Å and 4 Ta (2 at 3.02 and 2 at 3.16 Å)", "Cr": "7 B (2 at 2.20, 1 at 2.24 and 4 at 2.26 Å), 6 Cr (4 at 2.74 and 2 at 3.02 Å) and 2 Ta at 2.88 Å", "B1": "3 B (2 at 1.78 and 1 at 1.85 Å), 2 Cr at 2.20 Å and 4 Ta at 2.37 Å", "B2": "2 B at 1.78 Å (116° apart), 5 Cr (1 at 2.24 and 4 at 2.26 Å) and 2 Ta at 2.45 Å"}, "lowest_mixture_of_other_formulas": [{"formula": "CrB", "space_group": "I4_1/amd", "share_of_atoms": 0.571, "formation_energy_eV_per_atom": -0.424, "structure_is_from": "the Materials Project"}, {"formula": "Ta5B12", "space_group": "R-3m", "share_of_atoms": 0.304, "formation_energy_eV_per_atom": -0.711, "structure_is_from": "our own calculations"}, {"formula": "Ta3B4", "space_group": "Immm", "share_of_atoms": 0.125, "formation_energy_eV_per_atom": -0.827, "structure_is_from": "the Materials Project"}], "energy_above_that_mixture_meV_per_atom": 12}, "notes_on_the_results": {"notes": ["The relaxed crystal is itself among the listed phases, one built by analogy with a form of TaMn₂B₄.", "In its magnetic order, a distortion strains the crystal by up to 0.3%, which is averaged out in the structure that is given."]}, "run_times": {"relaxation_and_ground_state": ["The learned potential PET-OMat, first guess at the structure, which DFT may not use (7 atoms): 14 s on 4 vCPUs (AMD EPYC).", "r²SCAN single point, 11 runs: from 6 s (7 atoms, 512 k-points, light settings) to 20 s (14 atoms, 256 k-points, spin-polarised, light settings) on 4 vCPUs (AMD EPYC), summing to 2.1 min.", "r²SCAN single point, 15 runs (spin-polarised): from 7 s (14 atoms, 256 k-points, light settings) to 36 s (28 atoms, 400 k-points) on 16 vCPUs (AMD EPYC), summing to 3.6 min.", "r²SCAN relaxation, 6 runs (spin-polarised): from 12 s (7 atoms, 640 k-points, 7 steps) to 43 s (28 atoms, 180 k-points, 7 steps) on 16 vCPUs, summing to 2.5 min.", "r²SCAN single point with band energies (14 atoms, 800 k-points, bands at 498 k-points, spin-polarised): 32 s on 16 vCPUs (AMD EPYC).", "r²SCAN single point with density of states (14 atoms, 240 k-points, 1,920-point k-mesh for the density of states, spin-polarised): 24 s on 16 vCPUs (AMD EPYC).", "r²SCAN+SOC single point with density of states (14 atoms, 240 k-points, 1,920-point k-mesh for the density of states): 69 s on 16 vCPUs (AMD EPYC).", "Together these used 2.3 vCPU-hours."]}}